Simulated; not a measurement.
{"formula": "Sr3B2S6", "space_group": "C2/c", "property": "large polarons", "method": {"name": "r²SCAN, by Fröhlich's model and Feynman's solution of it, from the band masses, the Born charges and the vibrations at Γ", "program": "dft", "known_error": "In our tests on six simple semiconductors and halides, the electrons' coupling lay within 20% of the value that follows from measurements in five (listed by Devreese, arXiv:cond-mat/0004497) and was half of it in CuCl (whose measured phonon we took from memory), and holes, edges of d or f bands and compounds of Pb, Bi or Po weren't tested."}, "notes": ["Masses are in electron masses, at the polar phonons' energy from each band edge, and α is the Fröhlich coupling. The model leaves out short-range forces, which can trap a carrier whatever its α.", "Here k is in the reciprocal vectors of the cell that is given.", "The remaining notes are on the crystal's structure and ground state.", "The gap in r²SCAN is typically 20 to 30% too narrow, by our tests."], "values": {"electron_frohlich_coupling": 3.44, "electron_polaron_binding_meV": 106, "electron_polaron_mass_m_e": 3.6, "hole_frohlich_coupling": null, "hole_polaron_binding_meV": null, "hole_polaron_mass_m_e": null, "mean_longitudinal_polar_phonon_meV": 29}, "structure": {"cell": {"a": 10.241, "b": 6.646, "c": 15.512, "beta": 102.3}, "sites": [["Sr", "4e", 0, 0.0192, 0.25], ["Sr", "8f", 0.1628, 0.4862, 0.5868], ["B", "8f", 0.1386, 0.3967, 0.8649], ["S", "8f", 0.0744, 0.2027, 0.9294], ["S", "8f", 0.111, 0.3416, 0.3923], ["S", "8f", 0.2218, 0.3069, 0.7801]], "relaxed_in": "r²SCAN", "starting_structure": "a measured one from the Crystallography Open Database"}, "ground_state": {"method": "r²SCAN", "program": "dft", "energy_above_hull_meV_per_atom": 0, "magnetic_order": "none"}, "notes_on_the_results": {"notes": ["ε∞ is 4.19 and ε₀ is 9.01, and 1/ε∞ − 1/ε₀, as a mean over directions, is 0.128. The longitudinal polar modes that screen most lie between 22 and 100 meV. One mean stands for them only roughly.", "Electrons, at a point near k = (0.61, 0, 0.25): the conductivity mass is 1.5, and α uses ⟨√m⟩² = 1.5. Summed over the polar modes, α is 3.44, and with a mean phonon of 29 meV the length √(ħ/2mω) is 9.3 Å. The polaron is bound by 106 meV, and its mass is 3.6. With the band's anisotropy, the coupling adds to the polaron's mass, to first order, as α = 4.08 would in a round band. By direction and band, the masses run from about 0.64 to 3.5 or more, so one mass stands for them only roughly.", "Holes, at a point near k = (0.4, 0, −0.63): the conductivity mass is 0.87, and α uses ⟨√m⟩² = 1.8. Summed over the polar modes, α is 4.05, and with a mean phonon of 29 meV the length √(ħ/2mω) is 8.5 Å. The polaron is bound by 123 meV, and its mass is 3.3. With the band's anisotropy, the coupling adds to the polaron's mass, to first order, as α = 5.36 would in a round band. By direction and band, the masses run from about 0.72 to 25 or more, so one mass stands for them only roughly. The conductivity mass and the polaron's mass are unsure, since they depend on how the band is interpolated and averaged between the calculated directions. The band is no ellipsoid, and by a rough estimate its warping could change the polaron's mass by a tenth to a fifth. None of these numbers for the holes counts as a value, since their band is so far from a parabola that the conductivity mass may be far too light. By another interpolation of the bands, summed over the whole zone with any other valleys, the conductivity mass is about 1.3 or more instead.", "Each band within 0.12 eV of an edge is calculated out to 0.4 Å⁻¹ from it, and interpolated smoothly between the calculated directions. The conductivity mass is from the carriers' mean squared speed in those bands, by Boltzmann's weights. Their kT is set to two fifths of the phonons' energy, so that a parabolic band's current would be carried at that energy.", "For the coupling and the range of masses, a band is taken as a parabola in each direction, which understates α and the polaron's mass where it flattens further out. Where it doesn't reach the phonons' energy, the parabola is fitted where it comes nearest to that, and is rough. In the coupling, a split-off band counts by its Boltzmann factor at 300 K, or is left out if it's over 0.04 eV away and flat in some direction. A polaron's mass is the conductivity mass times the factor that Feynman's whole solution gives for the ellipsoid that best fits its band."]}, "run_times": {"this_property": ["r²SCAN DFPT Γ-point phonons, permittivity and Born charges with their ground state (22 atoms, 32 k-points, further k-points of its own for the field's response): 81 s on 16 vCPUs (AMD EPYC).", "r²SCAN single point with band energies, 4 runs (22 atoms, 24 k-points): from 7 s (bands at 15 k-points) to 80 s (bands at 394 k-points) on 16 vCPUs, summing to 2.8 min.", "r²SCAN single point with band energies, 3 runs (22 atoms, 24 k-points): from 9 s (bands at 1 k-point) to 12 s (bands at 6 k-points) on 4 vCPUs (AMD EPYC), summing to 31 s.", "Together these used 69 vCPU-minutes."]}}